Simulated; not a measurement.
{"material": "amorphous Ga₀.₆Si₀.₄O₁.₀₃N₀.₄₄ on GaN", "family": "amorphous insulators on GaN and silicon carbide", "design": {"channel": "GaN", "host": "Ga", "guest": "Si", "share": 0.4, "nitrogen": 0.3}, "what": "one cell of amorphous Ga₀.₆Si₀.₄O₁.₀₃N₀.₄₄", "formula": "Ga30N22O52Si20", "method": "Quenched from the melt with the learned potential PET-MAD, which also gave the vibrations, and relaxed with its cell in r²SCAN (our DFT code). The gap with vibrations is from one snapshot, so its difference from the gap at rest is noisy. A gap is at Γ. It passes over one filled level for every 20 anions, and up to as many empty ones that are spread over fewer than ten atoms. The optical permittivity is from r²SCAN in VASP.", "check_against_measurements": {"summary": "Barriers for holes were compared with 18 photoemission values from three groups, mostly of simple oxides on GaN. A change of insulator within one group's values was 0.63 eV off, against 1.03 eV for predicting no change, but among the metal oxides alone it was hardly better than predicting no change. Barriers for electrons failed the same check (1.6 eV off, no better than no change), and oxynitrides, the interface's own dipole and the other properties are unchecked.", "properties": {"barrier for holes": {"bar": "missed, with an error in a change of 0.63 eV, where 0.5 was allowed and predicting no change gives 1.03", "least_change_taken_as_resolved": "0.65 eV"}}, "failed": {"barrier for electrons": "an error in a change of 1.63 eV, against a bar of 0.50 and 1.60 for predicting no change"}}, "known_limit": "Against 12 measured cases on GaN and SiC, ten of this method's conduction edges were within about 0.8 eV, as often high as low. MgO's was about 3 eV too low, and that of an oxide of Al and Ti 1.5 eV too high. So a change in the barrier for electrons between insulators was no better than predicting none.", "caveats": ["By our own rule, a cell is partly crystallised if its cations' strongest Bragg peak is over half a perfect crystal's. Glassy ones have 0.15 to 0.4 of it, and some lie between.", "The hybrid's gaps of these glasses can miss those of real films by about 2 eV either way. Silica's is 9.9 eV against a measured 8.9 (Afanas'ev and Stesmans, 2000), and MgO's barriers on GaN are 2.3 eV for holes and 0.1 for electrons, against a measured 1.2 and 2.8 (Supardan and colleagues, 2019)."], "quench_ps": 14.1, "partly_crystallised": false, "density_g_cm3": 3.853, "optical_permittivity_zz": 3.262, "gap_ev": {"r2scan": 2.441, "hse06": 3.45, "dielectric_dependent_pbe0": 4.704, "dielectric_dependent_pbe0_with_vibrations": 4.444}, "cations": {"Ga": {"anions_around": 4.067, "median_bond_angstrom": 1.909}, "Si": {"anions_around": 4.0, "median_bond_angstrom": 1.651}}, "largest_force_left_ev_angstrom": 0.037, "structure_from_learned_potential": {"lattice_angstrom": [[11.801, 0.0, 0.0], [0.0, 11.801, 0.0], [0.0, 0.0, 11.801]], "sites_fractional": [["Si", 0.6525, 0.1793, 0.0568], ["O", 0.685, 0.439, 0.5007], ["N", 0.472, 0.7071, 0.2267], ["O", 0.3276, 0.0201, 0.7019], ["N", 0.992, 0.3968, 0.374], ["O", 0.5429, 0.2353, 0.0042], ["O", 0.4595, 0.4606, 0.0985], ["Si", 0.7742, 0.5795, 0.7634], ["N", 0.5661, 0.6489, 0.0301], ["O", 0.9949, 0.048, 0.3394], ["O", 0.2907, 0.359, 0.7236], ["N", 0.9001, 0.6213, 0.2678], ["N", 0.4737, 0.4296, 0.8413], ["N", 0.6511, 0.0378, 0.0338], ["Ga", 0.488, 0.1816, 0.2678], ["O", 0.1439, 0.7192, 0.9401], ["Ga", 0.9302, 0.5382, 0.4007], ["Ga", 0.4703, 0.0191, 0.0485], ["Si", 0.4237, 0.026, 0.7986], ["Si", 0.0853, 0.3494, 0.4775], ["O", 0.1279, 0.94, 0.9477], ["Si", 0.6286, 0.4081, 0.6201], ["Si", 0.498, 0.773, 0.5369], ["Ga", 0.2796, 0.4179, 0.3074], ["Si", 0.4633, 0.7405, 0.0825], ["Si", 0.8029, 0.3755, 0.0198], ["Ga", 0.6402, 0.9352, 0.9039], ["O", 0.2223, 0.3434, 0.4366], ["N", 0.1703, 0.0678, 0.1213], ["Ga", 0.6406, 0.92, 0.6707], ["Ga", 0.155, 0.2172, 0.1836], ["Ga", 0.9141, 0.3115, 0.2618], ["O", 0.6339, 0.1963, 0.1948], ["O", 0.7514, 0.9515, 0.7932], ["Si", 0.9029, 0.9616, 0.2925], ["Si", 0.8359, 0.7346, 0.3345], ["Ga", 0.7989, 0.9648, 0.067], ["N", 0.6747, 0.5362, 0.2669], ["O", 0.1194, 0.19, 0.9083], ["O", 0.0976, 0.4152, 0.8051], ["Si", 0.7026, 0.6915, 0.9935], ["N", 0.8177, 0.661, 0.4645], ["Ga", 0.3328, 0.2137, 0.447], ["N", 0.5841, 0.1144, 0.3751], ["Si", 0.7087, 0.1411, 0.3109], ["O", 0.8428, 0.424, 0.1509], ["Ga", 0.9841, 0.1804, 0.6539], ["N", 0.9803, 0.0333, 0.6979], ["O", 0.4961, 0.4464, 0.6174], ["N", 0.9105, 0.5383, 0.7826], ["Si", 0.1094, 0.8303, 0.8676], ["Ga", 0.2216, 0.0757, 0.9661], ["O", 0.323, 0.5549, 0.674], ["Ga", 0.3116, 0.9431, 0.5669], ["Ga", 0.5474, 0.5003, 0.9579], ["N", 0.571, 0.0484, 0.5959], ["O", 0.7987, 0.239, 0.3339], ["O", 0.7196, 0.7762, 0.2749], ["O", 0.4106, 0.0696, 0.1871], ["Ga", 0.3173, 0.7125, 0.2783], ["O", 0.7262, 0.8278, 0.9935], ["O", 0.5442, 0.6659, 0.4481], ["Ga", 0.2045, 0.3124, 0.8516], ["Ga", 0.67, 0.5706, 0.4269], ["O", 0.4041, 0.2953, 0.3276], ["O", 0.1569, 0.9639, 0.5239], ["O", 0.7736, 0.2405, 0.0428], ["O", 0.7915, 0.6282, 0.0751], ["Ga", 0.3087, 0.416, 0.0614], ["Ga", 0.1746, 0.4908, 0.6804], ["O", 0.2178, 0.1317, 0.3361], ["O", 0.5827, 0.7731, 0.6411], ["O", 0.7982, 0.6908, 0.6865], ["O", 0.9707, 0.7784, 0.6044], ["O", 0.3159, 0.2917, 0.9579], ["Si", 0.9565, 0.4037, 0.809], ["O", 0.4256, 0.2333, 0.5676], ["O", 0.6318, 0.2732, 0.648], ["Ga", 0.0591, 0.9125, 0.6366], ["O", 0.3804, 0.0449, 0.4555], ["Si", 0.2677, 0.6568, 0.9464], ["N", 0.0651, 0.2153, 0.5262], ["O", 0.4821, 0.1646, 0.7725], ["Si", 0.5241, 0.0197, 0.4638], ["O", 0.168, 0.8503, 0.7428], ["O", 0.4923, 0.8679, 0.0589], ["O", 0.9962, 0.232, 0.1508], ["Si", 0.831, 0.7648, 0.5753], ["N", 0.9139, 0.0517, 0.9688], ["Ga", 0.5424, 0.5608, 0.1885], ["O", 0.2535, 0.5221, 0.9616], ["N", 0.528, 0.8793, 0.4368], ["Ga", 0.4574, 0.2765, 0.8842], ["N", 0.9205, 0.9175, 0.1571], ["O", 0.71, 0.6385, 0.8686], ["Ga", 0.1016, 0.0875, 0.4404], ["O", 0.7758, 0.0225, 0.2885], ["O", 0.1352, 0.6403, 0.7078], ["N", 0.9196, 0.3562, 0.9402], ["O", 0.0789, 0.4541, 0.5662], ["N", 0.3701, 0.0534, 0.9306], ["O", 0.6902, 0.4385, 0.9846], ["O", 0.7663, 0.8808, 0.5659], ["O", 0.9746, 0.813, 0.8357], ["Ga", 0.9658, 0.2066, 0.9832], ["Ga", 0.2862, 0.7167, 0.6973], ["N", 0.2181, 0.3598, 0.1762], ["Ga", 0.0327, 0.9883, 0.074], ["Ga", 0.2697, 0.0034, 0.2384], ["O", 0.2817, 0.5716, 0.3204], ["Ga", 0.5745, 0.7835, 0.3251], ["O", 0.6955, 0.4796, 0.7174], ["N", 0.3555, 0.7886, 0.5717], ["Si", 0.7975, 0.5553, 0.1913], ["O", 0.9083, 0.846, 0.3699], ["O", 0.3411, 0.7042, 0.843], ["Si", 0.5302, 0.1792, 0.6368], ["Si", 0.4028, 0.4504, 0.7181], ["Ga", 0.8987, 0.9846, 0.8209], ["O", 0.2613, 0.8542, 0.2736], ["N", 0.5276, 0.9319, 0.8024], ["Ga", 0.9863, 0.675, 0.7386], ["O", 0.9229, 0.3025, 0.7214], ["O", 0.3316, 0.7029, 0.0628]]}, "structure_after_r2scan": {"lattice_angstrom": [[11.727, 0.004, -0.043], [0.004, 11.418, 0.005], [-0.043, 0.005, 12.208]], "sites_fractional": [["Si", 0.6518, 0.1837, 0.0599], ["O", 0.6882, 0.4446, 0.5118], ["N", 0.4676, 0.7054, 0.2216], ["O", 0.3299, 0.0187, 0.7009], ["N", 0.9968, 0.3965, 0.3701], ["O", 0.547, 0.2459, 0.0035], ["O", 0.4614, 0.4532, 0.1015], ["Si", 0.7715, 0.5846, 0.7676], ["N", 0.5661, 0.6452, 0.0332], ["O", 0.9931, 0.0619, 0.3314], ["O", 0.2896, 0.3532, 0.7379], ["N", 0.9001, 0.6269, 0.2713], ["N", 0.4682, 0.4227, 0.8485], ["N", 0.6487, 0.0388, 0.0311], ["Ga", 0.4837, 0.1821, 0.2671], ["O", 0.1451, 0.7127, 0.9318], ["Ga", 0.933, 0.5408, 0.3994], ["Ga", 0.4725, 0.0225, 0.0443], ["Si", 0.4269, 0.0245, 0.7947], ["Si", 0.0838, 0.3472, 0.4754], ["O", 0.1367, 0.9417, 0.9437], ["Si", 0.6338, 0.41, 0.6272], ["Si", 0.4935, 0.7683, 0.5307], ["Ga", 0.2781, 0.4161, 0.3118], ["Si", 0.4565, 0.7339, 0.0805], ["Si", 0.8077, 0.378, 0.0232], ["Ga", 0.6438, 0.9407, 0.8979], ["O", 0.223, 0.3403, 0.4394], ["N", 0.1745, 0.0669, 0.1146], ["Ga", 0.6402, 0.9156, 0.6697], ["Ga", 0.152, 0.2134, 0.188], ["Ga", 0.917, 0.3115, 0.259], ["O", 0.6279, 0.1986, 0.1934], ["O", 0.7539, 0.9531, 0.7911], ["Si", 0.9043, 0.969, 0.2836], ["Si", 0.8341, 0.7411, 0.3379], ["Ga", 0.8017, 0.9651, 0.0629], ["N", 0.678, 0.5346, 0.2679], ["O", 0.1193, 0.2022, 0.9163], ["O", 0.092, 0.4164, 0.7986], ["Si", 0.7015, 0.6907, 0.9952], ["N", 0.8192, 0.6636, 0.4635], ["Ga", 0.3403, 0.2205, 0.4542], ["N", 0.5831, 0.1167, 0.3729], ["Si", 0.7055, 0.1468, 0.3062], ["O", 0.8489, 0.4279, 0.1497], ["Ga", 0.9847, 0.1835, 0.6523], ["N", 0.9856, 0.0353, 0.7033], ["O", 0.5013, 0.4489, 0.632], ["N", 0.9083, 0.5441, 0.7873], ["Si", 0.1148, 0.8314, 0.8642], ["Ga", 0.2277, 0.0892, 0.9666], ["O", 0.322, 0.547, 0.6681], ["Ga", 0.312, 0.9452, 0.5678], ["Ga", 0.546, 0.4905, 0.9619], ["N", 0.5695, 0.0458, 0.5924], ["O", 0.7938, 0.2502, 0.3282], ["O", 0.7158, 0.7827, 0.2815], ["O", 0.4107, 0.0713, 0.1811], ["Ga", 0.3174, 0.7116, 0.2829], ["O", 0.7245, 0.8314, 0.9926], ["O", 0.5394, 0.6602, 0.4413], ["Ga", 0.2056, 0.3397, 0.8725], ["Ga", 0.671, 0.568, 0.4239], ["O", 0.4066, 0.3001, 0.334], ["O", 0.1556, 0.9617, 0.5244], ["O", 0.777, 0.2402, 0.0517], ["O", 0.7911, 0.6349, 0.0809], ["Ga", 0.3115, 0.4086, 0.0723], ["Ga", 0.1731, 0.4824, 0.6762], ["O", 0.2141, 0.1282, 0.3281], ["O", 0.58, 0.7675, 0.6309], ["O", 0.7873, 0.6905, 0.6823], ["O", 0.9686, 0.7768, 0.6094], ["O", 0.314, 0.2836, 0.9718], ["Si", 0.9519, 0.404, 0.8099], ["O", 0.4286, 0.2417, 0.5737], ["O", 0.6405, 0.2698, 0.647], ["Ga", 0.0621, 0.9138, 0.6388], ["O", 0.3784, 0.0528, 0.4593], ["Si", 0.2656, 0.6418, 0.939], ["N", 0.0619, 0.2108, 0.5245], ["O", 0.4898, 0.1626, 0.7683], ["Si", 0.5239, 0.022, 0.463], ["O", 0.1721, 0.8499, 0.7432], ["O", 0.4692, 0.8665, 0.0531], ["O", 0.9959, 0.232, 0.1492], ["Si", 0.829, 0.7633, 0.5764], ["N", 0.9167, 0.0477, 0.9666], ["Ga", 0.5465, 0.5572, 0.1871], ["O", 0.2431, 0.5007, 0.9574], ["N", 0.5191, 0.8781, 0.433], ["Ga", 0.4485, 0.2608, 0.8886], ["N", 0.9236, 0.92, 0.1544], ["O", 0.711, 0.6448, 0.8716], ["Ga", 0.1018, 0.0844, 0.4348], ["O", 0.7752, 0.0286, 0.2766], ["O", 0.1358, 0.6373, 0.7042], ["N", 0.9189, 0.3577, 0.9393], ["O", 0.0765, 0.4534, 0.5626], ["N", 0.3787, 0.0673, 0.9232], ["O", 0.6941, 0.4426, 0.9891], ["O", 0.7658, 0.8848, 0.5669], ["O", 0.9781, 0.8158, 0.8345], ["Ga", 0.9701, 0.2066, 0.9827], ["Ga", 0.2877, 0.7116, 0.6957], ["N", 0.2186, 0.3598, 0.1831], ["Ga", 0.0379, 0.9833, 0.0678], ["Ga", 0.2684, 0.0035, 0.2311], ["O", 0.278, 0.5724, 0.3317], ["Ga", 0.5681, 0.7822, 0.3231], ["O", 0.6979, 0.475, 0.728], ["N", 0.353, 0.7854, 0.5714], ["Si", 0.8002, 0.5596, 0.1935], ["O", 0.9089, 0.856, 0.3664], ["O", 0.3409, 0.6859, 0.8387], ["Si", 0.5334, 0.18, 0.6376], ["Si", 0.4035, 0.4458, 0.7254], ["Ga", 0.9031, 0.9835, 0.8211], ["O", 0.2566, 0.8538, 0.2742], ["N", 0.53, 0.9245, 0.7994], ["Ga", 0.9895, 0.6753, 0.7386], ["O", 0.9166, 0.3024, 0.7231], ["O", 0.3308, 0.6793, 0.0538]]}, "run_times": ["r²SCAN and HSE06 on the channel's crystal in our DFT code (4 atoms): 11 s on 16 vCPUs (Intel Xeon).", "melt, quench and vibrations of the glass with PET-MAD, 6 runs (124 atoms): 1,960 to 2,865 s each on 4 vCPUs (AMD EPYC).", "r²SCAN relaxation of the glass in our DFT code, 6 runs (124 atoms): 191 to 854 s each on 16 vCPUs (AMD EPYC, Intel Xeon).", "levels of the glass in our DFT code, once with HSE06 and twice with dielectric-dependent PBE0, 6 runs (124 atoms): 602 to 802 s each on 16 vCPUs (Intel Xeon).", "melt and quench of the insulator on the channel with PET-MAD, 10 runs (312 atoms): 718 to 1,757 s each on 16 vCPUs (AMD EPYC, Intel Xeon).", "r²SCAN relaxation of the stack in our DFT code, 10 runs (402 atoms): 691 to 1,181 s each on 16 vCPUs (AMD EPYC, Intel Xeon)."]}